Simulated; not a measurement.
{"formula": "Mg2CdS3", "space_group": "Fdd2", "property": "lattice thermal conductivity", "of": {"temperature_K": 600}, "method": {"name": "the phonons' Boltzmann equation with three-phonon, four-phonon and isotope scattering, and wave-like tunnelling between branches, on forces from r²SCAN", "program": "The DFT code, phono3py 4.13 and FourPhonon 1.3, with our own scripts for the force constants", "known_error": "In our tests near 300 K, some in PBEsol, crystals that were too anharmonic for this method or had imaginary modes came out at 0.3 to 4 times the measured value."}, "notes": ["Mg and Cd are ordered here on sites with like surroundings, over which a real sample may mix them at random. The conductivity is the ordered model's. Scattering by disorder is left out, so the disordered alloy's may be several times lower, above all where it mixes unlike masses.", "This cell is nearly made up of copies of a smaller one, whose branches it folds together, so tunnelling's share isn't settled. In our test, on structures that a learned potential relaxed and with its forces, practically pure MgO, Si and AlN in cells of 16 to 64 atoms got 11 to 25% less conductivity than in their own cells, and up to 22% of it counted as tunnelling, against under 1%.", "An element's sites are numbered in the order in which the structure lists them.", "Wavevectors q are in the reciprocal axes of the conventional cell.", "The remaining notes are on the crystal's structure and ground state.", "The gap in r²SCAN is typically 20 to 30% too narrow, by our tests."], "caution": "Some of these results are doubtful; see the notes after them.", "structure": {"cell": {"a": 8.102, "b": 24.308, "c": 11.464}, "sites": [["Mg", "8a", 0, 0, 0], ["Mg", "8a", 0, 0, 0.4994], ["Mg", "16b", 0.0008, 0.166, 0.4989], ["Cd", "16b", 0.0007, 0.3319, 0.4992], ["S", "16b", 0.0003, 0.2464, 0.3703], ["S", "16b", 0.0077, 0.0814, 0.8751], ["S", "16b", 0.0073, 0.4171, 0.8775]], "relaxed_in": "r²SCAN", "starting_structure": "a calculated one from the Alexandria database"}, "values": {"conductivity_W_per_m_K": null}, "ground_state": {"method": "r²SCAN", "program": "dft", "energy_above_hull_meV_per_atom": 21, "magnetic_order": "none"}, "notes_on_the_results": {"notes": ["The conductivity isn't settled, since in displacements as large as thermal motion's at 600 K the cubic forces are 30.3% of the harmonic ones, and we trust force constants of the lattice at rest only up to 30%. Its phonons' widths are on average 2.9% of their frequencies. The fitted force constants give no imaginary phonon.", "The solution itself came to 3.14 W/(m K), as a mean over directions. That and the figures below may be far off, and count as no values. In our tests, crystals that were too anharmonic mostly came out at 0.4 to 0.9 times their measured conductivities, but CuI at 4 times. The force constants were fitted to the forces in 70 randomly displaced supercells, with Born charges found by perturbation theory with r²SCAN.", "By direction, the solution came to 2.93 W/(m K) along a, 3.14 along b and 3.34 along c.", "The heat capacity is 1.71 MJ/(m³ K). In displacements as large as classical thermal motion's, the cubic forces are 30% of the harmonic ones. The strongest bonds set that figure, which says little of a loosely held atom. Over all the modes, most of which carry little heat, the phonons' widths are on average 2.9% of their frequencies. Four-phonon collisions make 18% of the scattering of those that carry the heat.", "Half of the heat is carried by phonons below 32 cm⁻¹, and nine tenths below 127, in a spectrum that reaches 405 and whose widest gap runs from 291 to 315. Half is carried by free paths of over 89 nm, in modes that hold 0.39% of the heat capacity. Half is carried by phonons that are faster than 2.5 km/s, and half by those that live longer than 35 ps. These medians follow whichever modes still carry the heat, so more scattering can raise them.", "By frequency, in steps of 20 cm⁻¹ from zero, the shares of the heat are 14, 48, 21, 2, 2, 3, 3, 3 and 2%, with 3% above 180. By branch, counted from the lowest at each wavevector, the first 6 carry 30, 31, 17, 4, 1 and 1%, and the other 66 together 17%.", "These are the 8 modes with the largest shares of the heat on this mesh of 300 wavevectors, each with its number of equivalent wavevectors, its frequency, speed and lifetime, and their joint share: branch 3 at q = (0, 1/3, 0), ×2, 25 cm⁻¹, 5.3 km/s, 110 ps, 6.1%; branch 2 at q = (1/5, 1/3, 1/5), ×8, 32 cm⁻¹, 3.5 km/s, 39 ps, 5.0%; branch 1 at q = (1/5, 1/3, 0), ×4, 23 cm⁻¹, 3.1 km/s, 70 ps, 4.3%; branch 1 at q = (1/5, 1/3, 1/5), ×8, 24 cm⁻¹, 2.4 km/s, 48 ps, 3.0%; branch 3 at q = (0, 0, 1/5), ×2, 28 cm⁻¹, 4.6 km/s, 49 ps, 3.0%; branch 2 at q = (1/5, 1/3, 0), ×4, 27 cm⁻¹, 2.9 km/s, 50 ps, 2.8%; branch 2 at q = (0, 0, 1/5), ×2, 16 cm⁻¹, 2.8 km/s, 120 ps, 2.6%; branch 1 at q = (0, 0, 1/5), ×2, 16 cm⁻¹, 2.7 km/s, 120 ps, 2.5%. The modes nearest Γ also stand for the longer waves that the mesh misses, so their shares, and those of the lowest frequencies, depend on the mesh. The four-phonon rates are sampled at random, so the lifetime and share of a mode that is scattered mostly that way can be far off.", "It would be 21% higher without four-phonon scattering, 1% higher with one isotope of each element, and 2% higher by relaxation times. Tunnelling between modes gives 10% of it, or 0.32 W/(m K), which is left out of the shares of the heat above. Our own correction for the longest sound waves, which phono3py's mesh samples poorly, gives 14% of the conductivity. In grains of 100 nm, whose walls scatter every phonon, it is 1.83 W/(m K), or 58% as much. Of the heat in those grains, tunnelling aside, half is carried below 43 cm⁻¹ and nine tenths below 158, and the lowest three branches carry 61%. With the bulk crystal's tunnelling, the conductivity within such a grain is 1.94 W/(m K) along a, 1.60 along b and 1.94 along c. Tunnelling isn't calculated again for the mean values without four-phonon scattering, with one isotope of each element and in grains, but is held at 0.32 W/(m K).", "By the fitted force constants, the lowest optical mode at Γ is 43 cm⁻¹, moving the atoms mostly along a, with 69% of its kinetic energy on Cd and 24% on S (13% on S2 and 10% on S3); and the lowest mode of the waves that double the cell, at the zone-boundary point q = (0, 1, 0), is 25 cm⁻¹, moving the atoms mostly along a, with 49% of its kinetic energy on Cd, 34% on S (13% on S2 and 11% on S3) and 17% on Mg. Under 40 cm⁻¹ the fit can be off by tens of cm⁻¹, and can hide a weak instability.", "A separate calculation of its harmonic spectrum, by frozen waves, found no imaginary mode at its own wavevectors."]}, "run_times": {"this_property": ["Drawing of randomly displaced supercells: 2 s on 4 vCPUs (Intel Xeon).", "r²SCAN single point, 74 runs: from 11 s (96 atoms, 2 k-points) to 82 s (120 atoms, 2×2×2 k-mesh) on 16 vCPUs, summing to 35 min.", "r²SCAN DFPT permittivity and Born charges with their ground state (24 atoms, 25 k-points, further k-points of its own for the field's response): 74 s on 16 vCPUs (AMD EPYC).", "phono3py and FourPhonon, phonon Boltzmann transport with three-phonon scattering and randomly sampled four-phonon processes, after a fit of force constants to given forces (24 atoms, 300 three-phonon q-points): 7.3 min on 16 vCPUs (AMD EPYC).", "Together these used 12 vCPU-hours."]}}